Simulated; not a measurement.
{"formula": "BeIn2I4", "space_group": "P2_1", "property": "electric field gradients and quadrupole couplings", "method": {"name": "r²SCAN+rVV10", "program": "dft", "known_error": "In our tests on 74 crystals, 83 quadrupole couplings of various elements lay typically 10% from the measured ones, and within 25% four times in five, though small ones can be far off."}, "notes": ["The gradients are for atoms at rest. Vzz is the tensor's principal value of largest size. A coupling is the size of eQVzz/h, for the isotope's tabulated quadrupole moment Q (Stone, IAEA, INDC(NDS)-0833, 2021). A site's number counts its element's sites in the structure's order.", "Spin–orbit coupling is left out, which can move the gradients at and beside In and I. In our tests it moved some heavy elements' by next to nothing, and Bi's in Bi₂Se₃ by over half.", "The remaining notes are on the crystal's structure and ground state.", "The gap of a halide in r²SCAN+rVV10 is typically 25 to 35% too narrow, by our tests.", "With spin–orbit coupling a gap in r²SCAN+rVV10 is usually too narrow, so it needn't be nearer the real one than the gap without."], "caution": "Some of these results are doubtful; see the notes after them.", "values": {"sites": {"Be": {"Vzz_1e21_V_per_m2": 0.022, "asymmetry": 0.65, "isotope": "9Be", "quadrupole_coupling_size_MHz": 0.028, "highest_NQR_line_MHz": 0.015}, "In1": {"Vzz_1e21_V_per_m2": 3.34, "asymmetry": 0.91, "isotope": "115In", "quadrupole_coupling_size_MHz": 62.3, "highest_NQR_line_MHz": 9.65}, "In2": {"Vzz_1e21_V_per_m2": 1.8, "asymmetry": 0.81, "isotope": "115In", "quadrupole_coupling_size_MHz": 33.7, "highest_NQR_line_MHz": 5.3}, "I1": {"Vzz_1e21_V_per_m2": 16.0, "asymmetry": 0.26, "Vzz_axis": "towards a neighbouring Be", "isotope": "127I", "quadrupole_coupling_size_MHz": 266, "highest_NQR_line_MHz": 78.9}, "I2": {"Vzz_1e21_V_per_m2": 16.6, "asymmetry": 0.38, "Vzz_axis": "towards a neighbouring Be", "isotope": "127I", "quadrupole_coupling_size_MHz": 276, "highest_NQR_line_MHz": 80.5}, "I3": {"Vzz_1e21_V_per_m2": 25.5, "asymmetry": 0.48, "Vzz_axis": "towards a neighbouring Be", "isotope": "127I", "quadrupole_coupling_size_MHz": 425, "highest_NQR_line_MHz": 122}, "I4": {"Vzz_1e21_V_per_m2": 25.5, "asymmetry": 0.37, "Vzz_axis": "towards a neighbouring Be", "isotope": "127I", "quadrupole_coupling_size_MHz": 424, "highest_NQR_line_MHz": 124}}}, "structure": {"cell": {"a": 7.157, "b": 7.689, "c": 9.78, "beta": 109.98}, "sites": [["Be", "2a", 0.1974, 0, 0.2853], ["In", "2a", 0.2042, 0.4692, 0.5374], ["In", "2a", 0.2803, 0.4541, 0.0838], ["I", "2a", 0.0316, 0.7416, 0.7876], ["I", "2a", -0.0051, 0.7419, 0.2239], ["I", "2a", 0.3707, 0.0161, 0.5462], ["I", "2a", 0.4203, 0.0081, 0.1484]], "relaxed_in": "r²SCAN+rVV10", "starting_structure": "a guess, made by putting other elements into another crystal's structure, and relaxing or resizing it with learned potentials"}, "ground_state": {"method": "r²SCAN+rVV10", "program": "dft", "energy_above_hull_meV_per_atom": 12, "magnetic_order": "none"}, "notes_on_the_results": {"notes": ["By Löwdin's projections, I2's p orbital along the axis of Vzz holds 1.60 electrons, and the two across it 1.76 each on average; I3's p orbital along the axis of Vzz holds 1.57 electrons, and the two across it 1.80 each on average; I4's p orbital along the axis of Vzz holds 1.57 electrons, and the two across it 1.80 each on average. These counts move charge from anions to cations, so they compare only between sites with like neighbours, and to about 0.03 electron. In our tests such counts followed large changes of a gradient, but not always those of about 10%.", "Where the asymmetry is near 1, Vzz's sign and axis say little."]}, "run_times": {"this_property": ["r²SCAN+rVV10 single point with electric field gradients (14 atoms, 72 k-points): 31 s on 16 vCPUs (Intel Xeon).", "r²SCAN+rVV10 single point (14 atoms, 72 k-points): 41 s on 16 vCPUs (Intel Xeon).", "Together these used 19 vCPU-minutes."]}}